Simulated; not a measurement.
{"formula": "Ti4InC2Bi", "space_group": "P-6m2", "property": "Bader charges", "method": {"name": "r²SCAN, with Bader's analysis of the density", "program": "our DFT code", "known_error": "In our tests on over 100 crystals, our DFT code's and VASP's mean charges of an element differed by 0.01 e in the median, and by about 0.3 e at most, in perchlorates, where our DFT code's match a calculation with all the electrons."}, "notes": ["A Bader charge is not an oxidation state: in a salt it's usually smaller, and in an alloy it also counts how the atoms share the space.", "Our own script averages the atoms' charges, and gives any maximum of the density on a bond between two like atoms of a non-metal or metalloid to those atoms.", "Electrons between the atoms, as in an electride, count as an atom's unless the density has a maximum there.", "The values leave out spin–orbit coupling."], "values": {"mean_charges_e": {"Ti": 1.48, "In": -0.82, "C": -2.15, "Bi": -0.78}, "mean_basin_volumes_Å3": {"Ti": 10.2, "In": 26.9, "C": 14.3, "Bi": 27.4}}, "structure": {"cell": {"a": 3.207, "c": 13.897}, "sites": [["Ti", "2g", 0, 0, 0.3282], ["Ti", "2h", "1/3", "2/3", 0.1729], ["In", "1a", 0, 0, 0], ["C", "2i", "2/3", "1/3", 0.2513], ["Bi", "1d", "1/3", "2/3", 0.5]], "relaxed_in": "r²SCAN", "starting_structure": "a calculated one from the Open Quantum Materials Database"}, "ground_state": {"method": "r²SCAN", "program": "our DFT code", "energy_above_hull_meV_per_atom": 49, "magnetic_order": "none"}, "run_times": {"this_property": ["Our DFT code, r²SCAN single point with Bader charges (8 atoms, 900 k-points): 27 s on 4 vCPUs (AMD EPYC)."]}}